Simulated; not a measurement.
{"material": "amorphous SiO₂/largely crystalline HfO₂ with an oxide layer of 75% Nd and 25% Dy", "family": "dipole layers between amorphous silica and largely crystalline hafnia", "design": {"dopant": "Dy", "codopant": "Nd", "share": 75}, "added_cations_1e14_per_cm2": {"Dy": 1.81, "Nd": 5.44}, "method": "Learned potentials made this structure. NEP89 quenched the two films, and PET-MAD relaxed them, and then, with every mass set to 25 u, melted the middle of the stack at 5000 K, held it at 3200 K for 4.5 ps, cooled it to 1400 K in 9 ps and then to 100 K, and relaxed it. r²SCAN in our DFT code at 500 eV (PAW, Γ point, dipole correction) then relaxed it for up to 12 steps, towards 0.12 eV/Å. Atoms tagged 0 stayed where the potentials put them, and those tagged 2 moved as one body. The undoped stacks' and crystalline oxides' values were calculated beforehand in our DFT code, with the same PAW files. A threshold shift is the vacuum step of a blank, which is the same stack with a layer of HfO₂, less this stack's. The learned potential is poor for open 4f shells, so it melted Y in place of Dy, and only the DFT relaxation tells the two apart. There Dy is trivalent, with its 4f electrons held in the core, so their levels are left out of the gap. The learned potential is poor for open 4f shells, so it melted La in place of Nd, and only the DFT relaxation tells the two apart. There Nd is trivalent, with its 4f electrons held in the core, so their levels are left out of the gap.", "check_against_measurements": "This method missed its check: for six elements, differences between mean shifts were 0.32 V off, where 0.25 was allowed and predicting no change gives 0.44. That supports a large change's direction, and not its size. The other quantities are unchecked. Measured with Dy alone, in other stacks: about −0.25 V from a 1 nm cap, of which an unknown share reached the interface (Van Elshocht et al., Journal of Vacuum Science and Technology B 27, 209, 2009). No measured shift was compared for Nd.", "limits": "There is no silicon channel, gate metal or fixed charge, and the layer was put at the interface by hand. The potentials have no explicit long-range electrostatics. PET-MAD's energies favour large dipoles more than r²SCAN's do, so it probably exaggerates differences between layers. The slab's free faces can set its gap. The melt's height is fixed by an assumed volume for each oxide, which the added thickness mostly repeats.", "note": "This is one small glass. Its step scatters from glass to glass by 0.6 to 1.2 V, depending on the layer, so only the mean of many is a prediction. A state's shares are as our DFT code divides it among the atoms, and another division would give other shares.", "caution": "Some of these results are doubtful; see the notes after them.", "zero_of_the_shifts": "The blank only adds HfO₂ to HfO₂, which should shift nothing, yet its vacuum step lies 0.26 ± 0.05 V from that of the stack with no layer, for an unknown cause. So the zero of these shifts is unsure by about that much, and those from the blank were mostly more negative than the measured ones.", "threshold_shift_of_all_cells_V": {"mean": -0.584, "standard_error": 0.072, "cells": 128, "mean_from_the_stack_with_no_layer": -0.319}, "r2SCAN": {"vacuum_step_hafnia_less_silica_eV": 0.728, "slab_gap_eV": 3.482, "highest_filled_state_shares": {"Si": 0.0, "O": 0.95, "Hf": 0.05, "Nd": 0.0, "Dy": 0.0}, "lowest_empty_state_shares": {"Si": 0.22, "O": 0.69, "Hf": 0.01, "Nd": 0.08, "Dy": 0.0}, "threshold_shift_V": -1.579, "largest_force_left_eV_per_angstrom": 0.789, "dopants": {"Dy": {"effective_coordination_number": 5.35, "oxygen_bond_angstrom": 2.255, "share_of_its_oxygens_on_Si": 0.18, "share_of_its_oxygens_on_Hf": 1.0}, "Nd": {"effective_coordination_number": 4.51, "oxygen_bond_angstrom": 2.337, "share_of_its_oxygens_on_Si": 0.39, "share_of_its_oxygens_on_Hf": 0.78}}, "Si_O_Si_bridges": 40, "oxygens_on_one_Si": 16, "O_O_bonds": 0}, "structure_from_the_learned_potentials": {"cell_angstrom": [10.5, 10.5, 30.0], "elements": "Si O Si O O O O O O Si O O O O Si Si O Si O Si O O O O Si O Si Si O O Si O O Si Si Si O O O Si O Si O O O Si Si Si Si O O O O O O O O O O O Si Si O O Si O O Si O O O O O O O Hf Hf O O Hf O O O Hf O O Hf O Hf O O Hf O Hf O O Hf Hf O O Hf O O Hf O O O O Hf Hf Hf O O O O O Hf O Hf O O O O O O O O Hf Hf O O O Hf Hf Hf O O O O O O Hf Hf O Nd Nd O Dy O O Dy O O Nd O O O Nd O O O Nd Nd O", "tags": "00010100001101010001111001111001111101100101001000011001000111011110001111212111112121212121211111221211212122221112212222211211122122121222122211111111111111111111", "positions_angstrom": [[9.522, 5.212, 6.719], [1.116, 10.161, 7.93], [8.882, 2.516, 6.713], [2.668, 6.514, 12.48], [2.77, 6.05, 5.887], [8.464, 6.656, 15.863], [8.828, 3.955, 5.936], [6.67, 3.954, 9.286], [2.35, 8.626, 6.005], [1.227, 9.735, 6.34], [2.697, 4.804, 15.374], [9.752, 7.78, 13.136], [7.623, 1.512, 6.446], [4.316, 8.439, 10.24], [9.323, 7.994, 6.659], [3.399, 4.557, 9.468], [2.025, 3.406, 5.625], [4.542, 7.228, 9.17], [2.175, 1.933, 7.675], [3.55, 9.723, 10.844], [5.223, 0.14, 14.758], [8.874, 1.172, 10.685], [10.15, 2.501, 12.335], [5.944, 7.46, 8.351], [6.15, 8.318, 6.971], [4.741, 0.104, 11.722], [9.385, 6.422, 12.29], [10.078, 7.727, 9.79], [2.846, 0.224, 9.755], [8.635, 5.38, 8.087], [1.447, 2.0, 6.218], [7.068, 9.944, 10.789], [6.26, 2.103, 11.088], [4.582, 6.587, 17.456], [6.827, 0.057, 14.604], [9.926, 2.433, 10.751], [1.71, 0.561, 5.497], [4.2, 3.178, 9.804], [7.602, 3.747, 15.953], [3.375, 7.465, 6.455], [9.518, 6.581, 5.877], [5.343, 10.208, 19.751], [7.717, 8.217, 6.552], [4.454, 5.762, 9.782], [3.365, 7.484, 8.081], [2.111, 4.739, 6.601], [1.623, 6.11, 11.374], [8.258, 4.146, 9.062], [6.875, 0.624, 7.612], [3.033, 4.495, 7.896], [9.944, 7.774, 8.165], [4.659, 8.785, 20.348], [9.762, 8.768, 19.467], [5.924, 9.937, 7.064], [8.842, 2.826, 8.31], [9.711, 9.293, 10.263], [4.935, 7.755, 6.0], [0.576, 4.932, 7.099], [10.242, 9.147, 5.971], [1.066, 7.308, 10.325], [8.446, 10.289, 10.001], [5.732, 2.702, 9.679], [5.98, 1.523, 8.604], [9.059, 6.837, 10.687], [6.318, 0.584, 11.669], [9.178, 3.868, 10.394], [8.276, 5.474, 12.894], [1.67, 0.915, 8.828], [10.326, 1.927, 6.341], [8.086, 10.448, 8.457], [0.663, 1.764, 9.835], [2.121, 4.83, 10.425], [6.544, 1.048, 18.892], [4.749, 3.304, 20.277], [1.4, 4.632, 24.498], [9.175, 8.271, 15.156], [8.405, 6.077, 22.968], [3.413, 6.073, 18.484], [2.032, 1.475, 12.65], [10.032, 0.842, 16.288], [0.64, 7.875, 15.847], [7.408, 9.091, 14.561], [6.648, 2.242, 22.492], [10.006, 2.352, 20.379], [1.393, 2.189, 24.436], [5.523, 3.698, 13.813], [3.148, 3.485, 24.075], [1.569, 6.212, 20.868], [6.65, 3.492, 24.079], [8.594, 0.818, 20.717], [4.903, 9.883, 24.495], [3.305, 1.94, 20.104], [10.147, 7.484, 22.477], [3.114, 7.304, 20.24], [8.054, 6.369, 20.673], [5.219, 5.366, 16.532], [8.51, 10.182, 19.014], [0.5, 8.413, 17.893], [6.653, 10.211, 22.682], [8.406, 9.889, 24.493], [6.612, 2.661, 20.352], [3.153, 4.956, 22.683], [3.252, 2.159, 14.834], [6.377, 7.371, 20.354], [10.149, 10.211, 22.671], [0.289, 3.914, 19.433], [3.148, 2.234, 22.487], [6.783, 9.29, 19.57], [4.903, 0.826, 22.973], [10.153, 8.738, 24.061], [1.4, 0.823, 22.96], [10.142, 2.238, 22.481], [0.316, 2.587, 15.664], [0.154, 6.389, 18.144], [10.013, 10.318, 14.539], [8.401, 2.196, 24.444], [4.903, 6.074, 22.971], [5.147, 0.859, 20.923], [3.154, 8.737, 24.065], [6.663, 7.49, 22.486], [3.156, 7.483, 22.482], [3.155, 10.207, 22.674], [4.897, 4.635, 24.503], [5.155, 2.333, 16.691], [4.023, 7.735, 16.48], [1.402, 7.441, 24.43], [1.387, 1.404, 20.758], [3.524, 0.546, 13.587], [7.05, 2.264, 17.235], [8.412, 7.446, 24.443], [6.652, 4.962, 22.689], [2.128, 8.465, 18.987], [8.401, 0.83, 22.966], [1.402, 6.069, 22.964], [4.499, 3.751, 15.426], [4.896, 2.192, 24.448], [2.658, 2.531, 18.32], [4.908, 7.442, 24.441], [8.402, 4.64, 24.5], [10.152, 4.956, 22.679], [8.437, 3.491, 20.78], [6.658, 8.739, 24.071], [10.148, 3.486, 24.071], [1.404, 9.883, 24.485], [3.233, 0.604, 16.834], [0.381, 10.346, 12.552], [4.857, 6.242, 20.865], [7.39, 5.504, 17.222], [9.091, 9.441, 17.021], [2.608, 9.435, 12.1], [10.078, 5.902, 20.15], [2.534, 9.877, 14.713], [1.025, 10.463, 17.211], [1.403, 3.385, 13.807], [7.688, 1.05, 15.598], [5.96, 6.917, 18.343], [7.052, 3.721, 18.589], [1.608, 4.502, 17.649], [7.039, 0.801, 13.09], [0.302, 5.538, 12.177], [4.049, 0.292, 18.907], [7.724, 3.458, 13.693], [2.577, 7.481, 14.696], [9.108, 1.496, 18.096]]}, "structure_after_r2SCAN": {"cell_angstrom": [10.5, 10.5, 30.0], "elements": "Si O Si O O O O O O Si O O O O Si Si O Si O Si O O O O Si O Si Si O O Si O O Si Si Si O O O Si O Si O O O Si Si Si Si O O O O O O O O O O O Si Si O O Si O O Si O O O O O O O Hf Hf O O Hf O O O Hf O O Hf O Hf O O Hf O Hf O O Hf Hf O O Hf O O Hf O O O O Hf Hf Hf O O O O O Hf O Hf O O O O O O O O Hf Hf O O O Hf Hf Hf O O O O O O Hf Hf O Nd Nd O Dy O O Dy O O Nd O O O Nd O O O Nd Nd O", "tags": "00010100001101010001111001111001111101100101001000011001000111011110001111212111112121212121211111221211212122221112212222211211122122121222122211111111111111111111", "positions_angstrom": [[9.522, 5.212, 6.719], [1.116, 10.161, 7.93], [8.882, 2.516, 6.713], [2.538, 6.535, 12.519], [2.77, 6.05, 5.887], [8.007, 6.457, 15.447], [8.828, 3.955, 5.936], [6.67, 3.954, 9.286], [2.35, 8.626, 6.005], [1.227, 9.735, 6.34], [2.383, 4.625, 15.251], [9.618, 7.662, 12.999], [7.623, 1.512, 6.446], [4.36, 8.459, 10.203], [9.323, 7.994, 6.659], [3.395, 4.558, 9.475], [2.025, 3.406, 5.625], [4.542, 7.228, 9.17], [2.175, 1.933, 7.675], [3.531, 9.717, 10.768], [4.971, -0.008, 14.658], [8.859, 1.145, 10.662], [9.954, 2.486, 12.385], [5.944, 7.46, 8.351], [6.15, 8.318, 6.971], [4.659, 0.124, 11.668], [9.274, 6.282, 12.171], [10.028, 7.681, 9.787], [2.889, 0.235, 9.672], [8.635, 5.38, 8.087], [1.447, 2.0, 6.218], [7.015, 9.959, 10.803], [6.257, 2.101, 11.081], [4.39, 6.186, 17.284], [6.585, -0.077, 14.562], [9.898, 2.398, 10.786], [1.71, 0.561, 5.497], [4.199, 3.179, 9.791], [7.62, 3.573, 15.843], [3.375, 7.465, 6.455], [9.518, 6.581, 5.877], [4.671, 9.567, 19.645], [7.717, 8.217, 6.552], [4.451, 5.764, 9.774], [3.365, 7.484, 8.081], [2.111, 4.739, 6.601], [1.556, 6.066, 11.39], [8.258, 4.146, 9.062], [6.875, 0.624, 7.612], [3.033, 4.495, 7.896], [9.944, 7.774, 8.165], [4.096, 8.188, 20.196], [9.244, 8.557, 19.347], [5.924, 9.937, 7.064], [8.842, 2.826, 8.31], [9.634, 9.233, 10.292], [4.935, 7.755, 6.0], [0.576, 4.932, 7.099], [10.242, 9.147, 5.971], [1.002, 7.265, 10.334], [8.399, 10.27, 10.016], [5.731, 2.704, 9.678], [5.98, 1.523, 8.604], [8.982, 6.734, 10.572], [6.24, 0.59, 11.68], [9.198, 3.842, 10.367], [8.131, 5.339, 12.686], [1.67, 0.915, 8.828], [10.326, 1.927, 6.341], [8.086, 10.448, 8.457], [0.652, 1.748, 9.84], [2.117, 4.83, 10.42], [6.401, 0.961, 18.645], [4.52, 2.815, 20.174], [1.028, 4.126, 24.306], [8.852, 8.079, 14.989], [8.033, 5.571, 22.776], [3.179, 5.55, 18.225], [1.754, 1.28, 12.61], [9.796, 0.521, 16.313], [0.252, 7.498, 15.79], [7.151, 8.968, 14.321], [6.276, 1.735, 22.3], [9.757, 1.752, 20.126], [1.021, 1.682, 24.243], [5.311, 3.603, 13.654], [2.777, 2.978, 23.882], [1.155, 5.54, 20.634], [6.278, 2.985, 23.886], [8.088, 0.483, 20.572], [4.531, 9.376, 24.302], [3.04, 1.55, 19.991], [9.775, 6.978, 22.285], [2.702, 6.628, 20.064], [7.668, 5.933, 20.459], [5.129, 5.074, 16.328], [7.959, 9.895, 18.809], [-0.04, 7.946, 17.848], [6.281, 9.705, 22.489], [8.034, 9.383, 24.3], [6.463, 2.332, 20.191], [2.781, 4.449, 22.49], [3.022, 1.967, 14.697], [6.018, 6.945, 20.201], [9.778, 9.704, 22.479], [0.041, 3.313, 19.185], [2.776, 1.728, 22.295], [6.194, 8.973, 19.346], [4.531, 0.319, 22.78], [9.781, 8.232, 23.868], [1.029, 0.316, 22.768], [9.77, 1.732, 22.289], [0.329, 2.237, 15.864], [-0.721, 5.892, 17.973], [9.765, 10.141, 14.489], [8.029, 1.69, 24.252], [4.531, 5.567, 22.779], [4.638, 0.284, 20.714], [2.782, 8.23, 23.873], [6.291, 6.983, 22.294], [2.785, 6.976, 22.29], [2.783, 9.701, 22.482], [4.525, 4.128, 24.31], [4.859, 2.246, 16.512], [3.775, 7.356, 16.372], [1.03, 6.935, 24.238], [1.085, 0.901, 20.548], [3.301, 0.34, 13.488], [6.704, 2.187, 17.072], [8.041, 6.939, 24.251], [6.28, 4.456, 22.497], [1.604, 7.723, 18.843], [8.029, 0.323, 22.774], [1.03, 5.562, 22.772], [4.226, 3.627, 15.224], [4.524, 1.685, 24.256], [2.426, 2.242, 18.191], [4.536, 6.936, 24.249], [8.03, 4.133, 24.307], [9.78, 4.45, 22.486], [8.309, 3.141, 20.575], [6.286, 8.233, 23.878], [9.776, 2.979, 23.878], [1.032, 9.376, 24.293], [2.773, 0.538, 16.684], [0.291, 10.013, 12.588], [4.546, 5.734, 20.661], [7.447, 5.365, 17.172], [8.702, 9.126, 16.868], [2.524, 9.37, 11.936], [9.586, 5.079, 20.045], [2.211, 9.644, 14.515], [0.741, 10.002, 17.135], [1.119, 3.074, 13.907], [7.436, 0.783, 15.67], [5.723, 6.57, 18.185], [6.835, 3.578, 18.481], [1.259, 4.114, 17.526], [6.875, 0.824, 13.132], [0.218, 5.439, 12.117], [3.703, -0.166, 18.594], [7.495, 3.425, 13.604], [2.252, 7.223, 14.762], [9.024, 1.097, 18.161]]}, "notes_on_the_results": {"known_limit": "Where our DFT code holds a lanthanide's 4f shell in the core, it uses pslibrary's PAW files with an added f projector. That projector was set by agreement with VASP, so a repeat in VASP isn't wholly independent. "}, "run_times": ["melt and quench of 2 cells with the learned potential PET-MAD, 64 runs (164 atoms): 2,217 to 6,336 s each on 4 vCPUs (AMD EPYC, Intel Xeon).", "r²SCAN relaxation in our DFT code, 128 runs (164 atoms): 153 to 1,060 s each on 16 vCPUs (AMD EPYC, Intel Xeon).", "HSE06 single point in our DFT code, 4 runs (164 atoms): 430 to 1,171 s each on 16 vCPUs (AMD EPYC, Intel Xeon)."]}